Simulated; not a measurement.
{"material": "amorphous SiO₂/largely crystalline HfO₂ with an oxide layer of 75% Rb and 25% U", "family": "dipole layers between amorphous silica and largely crystalline hafnia", "design": {"dopant": "Rb", "codopant": "U", "share": 25}, "added_cations_1e14_per_cm2": {"Rb": 5.44, "U": 1.81}, "method": "Learned potentials made this structure. NEP89 quenched the two films, and PET-MAD relaxed them, and then, with every mass set to 25 u, melted the middle of the stack at 5000 K, held it at 3200 K for 4.5 ps, cooled it to 1400 K in 9 ps and then to 100 K, and relaxed it. r²SCAN at 500 eV (PAW, Γ point, dipole correction) then relaxed it for up to 12 steps, towards 0.12 eV/Å. Atoms tagged 0 stayed where the potentials put them, and those tagged 2 moved as one body. The undoped stacks' and crystalline oxides' values were calculated beforehand in the DFT code, with the same PAW files. A threshold shift is the vacuum step of a blank, which is the same stack with a layer of HfO₂, less this stack's.", "check_against_measurements": "This method missed its check: for six elements, differences between mean shifts were 0.32 V off, where 0.25 was allowed and predicting no change gives 0.44. That supports a large change's direction, and not its size. The other quantities are unchecked. No measured shift was compared for Rb. No measured shift was compared for U.", "limits": "There is no silicon channel, gate metal or fixed charge, and the layer was put at the interface by hand. The potentials have no explicit long-range electrostatics. PET-MAD's energies favour large dipoles more than r²SCAN's do, so it probably exaggerates differences between layers. The slab's free faces can set its gap. The melt's height is fixed by an assumed volume for each oxide, which the added thickness mostly repeats.", "note": "This is one small glass. Its step scatters from glass to glass by 0.6 to 1.2 V, depending on the layer, so only the mean of many is a prediction. A state's shares are as the DFT code divides it among the atoms, and another division would give other shares.", "zero_of_the_shifts": "The blank only adds HfO₂ to HfO₂, which should shift nothing, yet its vacuum step lies 0.26 ± 0.05 V from that of the stack with no layer, for an unknown cause. So the zero of these shifts is unsure by about that much, and those from the blank were mostly more negative than the measured ones.", "threshold_shift_of_all_cells_V": {"mean": -1.321, "standard_error": 0.109, "cells": 113, "mean_from_the_stack_with_no_layer": -1.048}, "r2SCAN": {"vacuum_step_hafnia_less_silica_eV": -1.324, "slab_gap_eV": 0.451, "highest_filled_state_shares": {"Si": 0.06, "O": 0.94, "Hf": 0.0, "U": 0.0, "Rb": 0.01}, "lowest_empty_state_shares": {"Si": 0.0, "O": 0.09, "Hf": 0.0, "U": 0.91, "Rb": 0.0}, "threshold_shift_V": 0.164, "largest_force_left_eV_per_angstrom": 0.085, "dopants": {"Rb": {"effective_coordination_number": 6.16, "oxygen_bond_angstrom": 2.995, "share_of_its_oxygens_on_Si": 0.7, "share_of_its_oxygens_on_Hf": 0.2}, "U": {"effective_coordination_number": 4.02, "oxygen_bond_angstrom": 2.008, "share_of_its_oxygens_on_Si": 0.0, "share_of_its_oxygens_on_Hf": 0.62}}, "Si_O_Si_bridges": 47, "oxygens_on_one_Si": 3, "O_O_bonds": 0}, "structure_from_the_learned_potentials": {"cell_angstrom": [10.5, 10.5, 30.0], "elements": "Si Si O O Si O Si O Si Si O O O O O O Si O O Si O O Si O O O O O Si O O O O Si O O Si Si O O Si O Si Si O O Si Si O O O O O O Si O O O O O O O Si O O Si O Si Si O O Si O O O O O O Hf O Hf O O O Hf O O O O O O O Hf O O Hf O O O Hf O Hf Hf Hf Hf O Hf O Hf Hf O Hf O O O O O Hf O O Hf Hf O O Hf Hf O O O O O O O O O Hf Hf O O O Hf O Hf Hf O O U O O Rb Rb O Rb O Rb U O O Rb Rb O", "tags": "01010000111000011101111001001111111001100001110001010110001110011110111022211112211121111122122211112122122121122121211221212111121112221121111211111111111111111", "positions_angstrom": [[4.026, 0.804, 6.105], [8.021, 3.881, 11.676], [7.85, 9.579, 5.259], [7.137, 7.115, 9.843], [6.425, 9.243, 6.017], [7.815, 1.216, 8.473], [9.622, 6.257, 5.934], [5.628, 2.714, 8.752], [4.274, 7.608, 12.536], [2.769, 2.469, 10.641], [1.244, 5.523, 11.675], [0.784, 2.546, 5.414], [5.471, 4.987, 5.465], [0.204, 5.222, 5.234], [9.85, 6.064, 7.553], [4.708, 7.481, 8.532], [6.955, 2.162, 9.477], [1.812, 9.954, 9.523], [6.724, 6.075, 7.526], [5.925, 6.576, 8.843], [10.388, 4.399, 9.682], [3.646, 3.759, 10.247], [0.42, 4.215, 11.203], [9.876, 7.841, 5.587], [8.093, 5.905, 5.425], [5.853, 7.364, 12.137], [2.8, 4.302, 5.353], [1.184, 4.244, 7.427], [7.234, 6.951, 11.427], [6.384, 1.263, 10.691], [1.58, 6.251, 9.177], [2.226, 1.978, 9.207], [7.276, 2.776, 12.632], [4.711, 4.034, 9.048], [5.581, 5.198, 9.681], [3.598, 0.368, 7.638], [8.024, 10.09, 8.382], [1.87, 6.711, 10.726], [3.942, 6.826, 13.857], [4.524, 2.376, 5.949], [1.084, 0.961, 5.717], [5.212, 10.276, 5.633], [9.383, 9.387, 5.829], [8.602, 9.569, 11.406], [9.607, 3.826, 12.057], [3.609, 1.39, 11.452], [1.238, 4.073, 5.815], [2.177, 0.593, 8.427], [4.113, 4.438, 7.606], [1.985, 10.2, 12.188], [6.049, 7.687, 5.618], [3.358, 7.103, 11.226], [2.629, 0.649, 5.236], [8.028, 9.598, 9.896], [6.668, 1.258, 12.294], [6.734, 9.429, 7.619], [9.28, 9.691, 7.434], [1.032, 0.646, 7.305], [7.817, 3.367, 10.142], [1.456, 2.979, 11.464], [0.943, 7.998, 11.016], [10.432, 10.447, 5.136], [4.257, 4.004, 6.048], [7.883, 0.139, 12.408], [7.599, 5.43, 11.932], [1.152, 9.594, 10.99], [10.12, 10.116, 11.25], [0.467, 5.274, 8.447], [3.595, 0.338, 12.806], [8.369, 8.043, 11.938], [4.183, 9.247, 12.67], [6.55, 6.152, 5.932], [5.38, 9.771, 24.052], [7.846, 8.352, 22.71], [2.831, 9.894, 24.166], [3.479, 8.5, 18.608], [0.305, 4.645, 14.657], [0.003, 1.316, 22.049], [2.608, 2.804, 18.864], [10.354, 9.922, 24.209], [9.682, 1.348, 23.856], [9.92, 0.122, 15.56], [0.085, 8.119, 22.168], [0.165, 4.735, 22.161], [9.449, 4.685, 23.723], [8.393, 5.147, 17.387], [7.597, 1.745, 20.165], [1.574, 3.099, 17.048], [0.839, 8.282, 18.398], [9.098, 6.314, 20.316], [2.942, 6.552, 24.093], [7.87, 4.5, 22.539], [5.654, 1.414, 19.704], [0.446, 3.011, 24.002], [8.315, 6.378, 24.183], [6.602, 9.956, 22.483], [9.254, 0.519, 18.086], [6.586, 4.482, 19.028], [5.307, 4.865, 22.084], [2.361, 6.639, 18.617], [5.41, 1.296, 22.247], [5.157, 8.13, 19.827], [4.085, 8.234, 23.604], [1.775, 3.007, 22.477], [0.254, 1.487, 16.992], [2.598, 8.261, 22.19], [1.487, 9.958, 22.559], [0.495, 5.388, 18.353], [4.137, 1.048, 23.856], [9.488, 1.027, 20.087], [1.971, 6.185, 16.598], [9.507, 8.027, 23.76], [0.255, 6.437, 24.065], [1.168, 9.764, 20.511], [2.676, 4.799, 22.249], [0.96, 1.377, 18.965], [5.663, 1.738, 24.864], [4.912, 4.888, 20.076], [8.975, 9.733, 20.617], [8.533, 2.957, 24.565], [6.811, 6.326, 22.666], [10.399, 4.759, 20.176], [7.921, 0.868, 23.135], [3.644, 0.961, 18.778], [4.205, 4.935, 23.758], [7.598, 6.362, 18.812], [3.322, 4.737, 18.612], [1.561, 10.401, 16.884], [7.608, 9.091, 16.093], [3.361, 3.012, 23.927], [1.213, 6.53, 20.4], [5.267, 8.311, 21.974], [3.85, 6.603, 20.147], [5.434, 6.764, 24.04], [2.615, 1.143, 22.335], [1.569, 6.462, 22.495], [7.916, 3.161, 18.07], [8.734, 8.056, 18.505], [5.893, 4.29, 24.544], [4.376, 2.951, 20.153], [2.138, 10.035, 18.709], [5.919, 9.992, 20.265], [10.152, 8.181, 20.072], [6.722, 2.805, 23.625], [1.506, 3.395, 20.428], [5.379, 0.899, 13.133], [0.206, 5.077, 16.42], [9.899, 7.261, 15.949], [3.021, 0.91, 14.167], [5.119, 0.233, 15.923], [1.91, 8.519, 14.727], [6.481, 6.589, 20.585], [0.101, 1.5, 13.39], [6.036, 7.39, 18.193], [4.837, 9.606, 9.84], [9.38, 9.07, 16.739], [9.36, 2.942, 16.601], [6.312, 1.957, 17.885], [6.571, 6.705, 15.056], [3.193, 4.108, 14.123], [9.413, 3.224, 19.447]]}, "structure_after_r2SCAN": {"cell_angstrom": [10.5, 10.5, 30.0], "elements": "Si Si O O Si O Si O Si Si O O O O O O Si O O Si O O Si O O O O O Si O O O O Si O O Si Si O O Si O Si Si O O Si Si O O O O O O Si O O O O O O O Si O O Si O Si Si O O Si O O O O O O Hf O Hf O O O Hf O O O O O O O Hf O O Hf O O O Hf O Hf Hf Hf Hf O Hf O Hf Hf O Hf O O O O O Hf O O Hf Hf O O Hf Hf O O O O O O O O O Hf Hf O O O Hf O Hf Hf O O U O O Rb Rb O Rb O Rb U O O Rb Rb O", "tags": "01010000111000011101111001001111111001100001110001010110001110011110111022211112211121111122122211112122122121122121211221212111121112221121111211111111111111111", "positions_angstrom": [[4.026, 0.804, 6.105], [8.016, 3.853, 11.685], [7.85, 9.579, 5.259], [7.11, 7.112, 9.868], [6.425, 9.243, 6.017], [7.815, 1.216, 8.473], [9.622, 6.257, 5.934], [5.628, 2.714, 8.752], [4.264, 7.562, 12.566], [2.774, 2.455, 10.665], [1.196, 5.507, 11.695], [0.784, 2.546, 5.414], [5.471, 4.987, 5.465], [0.204, 5.222, 5.234], [9.85, 6.064, 7.553], [4.692, 7.463, 8.556], [6.948, 2.153, 9.477], [1.809, 9.954, 9.53], [6.724, 6.075, 7.526], [5.916, 6.568, 8.845], [10.389, 4.379, 9.679], [3.65, 3.744, 10.259], [0.404, 4.182, 11.2], [9.876, 7.841, 5.587], [8.093, 5.905, 5.425], [5.849, 7.302, 12.199], [2.8, 4.302, 5.353], [1.184, 4.244, 7.427], [7.222, 6.929, 11.446], [6.38, 1.248, 10.692], [1.58, 6.23, 9.198], [2.232, 1.964, 9.232], [7.256, 2.757, 12.647], [4.707, 4.03, 9.048], [5.591, 5.182, 9.68], [3.598, 0.368, 7.638], [8.024, 10.09, 8.382], [1.873, 6.677, 10.746], [3.91, 6.818, 13.91], [4.524, 2.376, 5.949], [1.084, 0.961, 5.717], [5.212, 10.276, 5.633], [9.383, 9.387, 5.829], [8.602, 9.55, 11.404], [9.603, 3.775, 12.068], [3.599, 1.393, 11.516], [1.238, 4.073, 5.815], [2.177, 0.593, 8.427], [4.113, 4.438, 7.606], [1.974, 10.206, 12.208], [6.049, 7.687, 5.618], [3.368, 7.0, 11.27], [2.629, 0.649, 5.236], [8.037, 9.589, 9.895], [6.662, 1.233, 12.293], [6.734, 9.429, 7.619], [9.28, 9.691, 7.434], [1.032, 0.646, 7.305], [7.818, 3.345, 10.156], [1.456, 2.964, 11.489], [0.989, 7.99, 11.035], [10.432, 10.447, 5.136], [4.257, 4.004, 6.048], [7.89, 0.126, 12.41], [7.607, 5.404, 11.944], [1.161, 9.589, 10.999], [10.124, 10.087, 11.274], [0.467, 5.274, 8.447], [3.591, 0.291, 12.835], [8.358, 8.03, 11.947], [4.156, 9.199, 12.638], [6.55, 6.152, 5.932], [5.003, 9.536, 24.36], [7.469, 8.117, 23.018], [2.454, 9.66, 24.473], [3.157, 8.273, 18.959], [0.181, 4.341, 14.945], [-0.377, 1.077, 22.348], [2.306, 2.564, 19.158], [9.976, 9.688, 24.516], [9.305, 1.113, 24.163], [9.657, -0.108, 15.796], [-0.297, 7.878, 22.469], [-0.219, 4.491, 22.45], [9.072, 4.451, 24.03], [8.1, 4.898, 17.694], [7.306, 1.48, 20.321], [1.289, 2.841, 17.313], [0.54, 8.024, 18.702], [8.778, 6.074, 20.561], [2.565, 6.318, 24.401], [7.493, 4.265, 22.846], [5.323, 1.16, 19.94], [0.069, 2.776, 24.31], [7.938, 6.143, 24.491], [6.225, 9.722, 22.79], [9.088, 0.092, 18.367], [6.266, 4.271, 19.324], [4.941, 4.623, 22.39], [2.074, 6.397, 18.953], [5.033, 1.061, 22.554], [4.844, 7.9, 20.142], [3.708, 8.0, 23.912], [1.398, 2.772, 22.784], [-0.053, 1.246, 17.242], [2.221, 8.027, 22.497], [1.11, 9.723, 22.867], [0.244, 5.146, 18.643], [3.76, 0.813, 24.164], [9.216, 0.742, 20.354], [1.777, 5.934, 16.905], [9.13, 7.792, 24.068], [-0.122, 6.203, 24.372], [0.789, 9.561, 20.799], [2.298, 4.565, 22.557], [0.674, 1.151, 19.217], [5.286, 1.504, 25.172], [4.599, 4.646, 20.38], [8.622, 9.478, 20.896], [8.156, 2.723, 24.872], [6.434, 6.092, 22.974], [10.08, 4.51, 20.454], [7.544, 0.633, 23.442], [3.327, 0.707, 19.065], [3.828, 4.7, 24.066], [7.285, 6.144, 19.074], [3.015, 4.494, 18.944], [1.182, 10.043, 17.171], [7.59, 8.664, 16.245], [2.984, 2.777, 24.235], [0.884, 6.296, 20.709], [4.903, 8.06, 22.289], [3.54, 6.362, 20.459], [5.057, 6.529, 24.348], [2.238, 0.909, 22.643], [1.192, 6.227, 22.803], [7.585, 2.934, 18.396], [8.482, 7.815, 18.714], [5.516, 4.056, 24.852], [4.084, 2.7, 20.432], [1.818, 9.794, 19.01], [5.587, 9.765, 20.596], [9.808, 7.936, 20.361], [6.345, 2.57, 23.932], [1.19, 3.153, 20.721], [5.387, 0.834, 13.135], [0.019, 4.859, 16.69], [9.794, 6.883, 16.165], [3.043, 0.779, 14.242], [5.256, 0.118, 15.893], [1.871, 8.471, 14.834], [6.162, 6.354, 20.879], [0.094, 1.4, 13.551], [5.741, 7.221, 18.499], [4.827, 9.586, 9.841], [9.297, 8.773, 16.998], [8.997, 2.606, 16.93], [5.97, 1.741, 18.13], [6.527, 6.409, 15.094], [3.025, 4.129, 14.019], [9.133, 2.955, 19.735]]}, "run_times": ["melt and quench of 2 cells with the learned potential PET-MAD, 64 runs (161 atoms): 2,244 to 7,553 s each on 4 vCPUs (AMD EPYC, Intel Xeon).", "r²SCAN relaxation, 122 runs (161 atoms): 326 to 2,683 s each on 16 vCPUs (AMD EPYC, Intel Xeon).", "HSE06 single point, 2 runs (161 atoms): 611 to 837 s each on 16 vCPUs (AMD EPYC)."]}